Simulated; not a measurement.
{"formula": "Sr5Al2F16", "space_group": "Ccce", "property": "thermal expansion", "method": {"name": "harmonic phonons by finite displacements in r²SCAN", "program": "Our DFT code for the forces and phonopy 4.13 for the interpolation, with our own scripts for the force constants and sums", "known_error": "In our tests of r²SCAN, 11 of 136 crystals with a measured structure had an imaginary mode, and in 7 crystals whose lowest mode was at 20i to 73i cm⁻¹, VASP's lay within 9 cm⁻¹ of it."}, "notes": ["The remaining notes are on the crystal's structure and ground state.", "The gap of a halide in r²SCAN is typically 25 to 35% too narrow, by our tests."], "caution": "Some of these results are doubtful; see the notes after them.", "values": {"mean_linear_expansion_at_300_K_1e-6_per_K": null}, "structure": {"origin_choice": 2, "cell": {"a": 7.457, "b": 12.487, "c": 14.084}, "sites": [["Sr", "4a", 0, 0.25, 0.25], ["Sr", "8g", 0, 0.25, 0.5332], ["Sr", "8h", 0.25, 0, 0.1221], ["Al", "8h", 0.25, 0, 0.3711], ["F", "16i", 0.0494, 0.0838, 0.8715], ["F", "16i", 0.1479, 0.081, 0.4623], ["F", "16i", 0.164, 0.0841, 0.2792], ["F", "16i", 0.1907, 0.1979, 0.1038]], "relaxed_in": "r²SCAN", "starting_structure": "a measured one from the Crystallography Open Database"}, "ground_state": {"method": "r²SCAN", "program": "our DFT code", "energy_above_hull_meV_per_atom": 0, "magnetic_order": "none"}, "notes_on_the_results": {"notes": ["No expansion was calculated, since the quasi-harmonic approximation needs every phonon to be real.", "There are imaginary modes at 1 of the 6 wavevectors that were calculated. The lowest calculated mode is 18i cm⁻¹ at Γ. It has 85% of its kinetic energy on F and 14% on Sr. F moves furthest. So the crystal would probably distort at 0 K, unless zero-point motion prevents it. Heat can make such a structure stable, which harmonic phonons can't show."]}, "run_times": {"this_property": ["Our DFT code, r²SCAN single point (46 atoms, 24 k-points): 61 s on 4 vCPUs (AMD EPYC).", "Our DFT code, r²SCAN single point, 163 runs: from 22 s (46 atoms, 24 k-points) to 83 s (92 atoms, 12 k-points) on 16 vCPUs (AMD EPYC), summing to 2.1 h.", "Our DFT code, r²SCAN DFPT permittivity and Born charges with their ground state (46 atoms, 18 k-points, further k-points of its own for the field's response): 32 s on 16 vCPUs (AMD EPYC).", "phonopy, phonon spectrum and thermal properties from given force constants (46 atoms): 14 s on 4 vCPUs (AMD EPYC).", "phonopy, phonon density of states from given force constants (46 atoms): 5 s on 4 vCPUs (AMD EPYC).", "Together these used 35 vCPU-hours."]}}